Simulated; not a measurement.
{"formula": "ZnO", "space_group": "P6_3mc", "property": "the optical frequencies, with the atoms that move in each", "method": {"name": "lattice dynamics at Γ, starting from the crystal as relaxed in optB86b-vdW", "program": "VASP 6.6.1", "run_in": "optB86b-vdW", "as_run": ["VASP calculated the vibrations at Γ from displacements in optB86b-vdW, for the relaxed crystal."], "in_general": "The harmonic frequencies at the zone centre of the primitive cell are calculated in the ground state's own method and magnetic order, for a metal or an insulator. They leave out the longitudinal shift, anharmonicity and the rest of the zone, so they can't show that a crystal is stable. Against 15 or more crystals' measurements, r²SCAN's and HSE06's highest frequency was typically 2 or 3% off, more if soft. Our DFT code gives the force constants, or VASP the forces on displaced atoms, from which our own scripts take them. The scripts impose the crystal's symmetry and the acoustic sum rule, and find the modes."}, "notes": ["VASP calculated the vibrations at Γ from displacements in optB86b-vdW, for the relaxed crystal."], "structure": {"cell": {"a": 3.251, "c": 5.254}, "sites": [["Zn", "2b", "1/3", "2/3", 0], ["O", "2b", "1/3", "2/3", 0.3786]], "relaxed_in": "optB86b-vdW", "starting_structure": "a measured one from the Crystallography Open Database"}, "values": {"lowest_optical_vibration_at_Γ_in_cm⁻¹": 87, "highest_vibration_at_Γ_without_the_longitudinal_shift_in_cm⁻¹": 525}, "notes_on_the_results": {"notes": ["Optical vibrations at Γ in cm⁻¹, each with the element that has the largest share of its kinetic energy: 87 (×2, 86% Zn), 251 (98% Zn), 364 (80% O), 383 (×2, 80% O), 415 (×2, 86% O), 525 (98% O). In a polar crystal these are the transverse frequencies.", "Each element's frequency in cm⁻¹, if one of its atoms moved in every primitive cell, all in step, with the other atoms held, as a root mean square over sites and directions: Zn 188 and O 390. That leaves out the forces between an atom and its own copies, the nearest 3.3 Å away, so an atom that moved alone could be far faster. The root mean square of all the frequencies at Γ, with the three acoustic ones as zero, is 306 cm⁻¹."]}, "run_times": {"this_calculation": ["VASP, optB86b-vdW forces in one displaced cell for Γ phonons, 4 runs (4 atoms, 1,008 k-points): 80 s to 1.7 min each on 16 vCPUs, summing to 5.8 min."]}}